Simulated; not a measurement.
{"formula": "V2Pd9Cu", "space_group": "P4/mmm", "property": "magnetocrystalline anisotropy and orbital moments", "method": {"name": "r²SCAN with spin–orbit coupling, in the projected form, by second variation, summed by tetrahedra", "program": "dft", "known_error": "On 20 ferromagnetic metals in our tests, given their measured structures and orders, it had the measured easy direction for 16 and the anisotropy constant within a factor of two for 10, but another order can reverse its sign. r²SCAN has no unique form for spins that can tilt. On 60 random magnets with small cells, in the DFT code but with smearing, older PAW data and coarser k-meshes, the spin–orbit part in its multicollinear form, which we trust less, differed from the projected form's by a median of 21%, and had the other sign for 6. In the projected form, second variation came within 10% of self-consistent runs for 56 of the 58 of those that had both."}, "notes": ["The anisotropy is for 0 K, and includes the dipolar energy. We haven't tested the orbital moments against measurements.", "The remaining notes are on the crystal's structure and ground state.", "r²SCAN can give a metal moments that are too large, or that the real one lacks, and can choose the wrong order."], "caution": "Some of these results are doubtful; see the notes after them.", "values": {"anisotropy_constant_MJ_per_m3": 0.017, "anisotropy_energy_meV_per_magnetic_atom": 0.0091, "easy_axis": "c", "direction_is_clear_of_the_k_point_error": true, "orbital_moments_μB": {"spins along c": {"V": 0.007}, "spins along a": {"V": 0.013}}}, "structure": {"cell": {"a": 3.851, "c": 11.647}, "sites": [["V", "2g", 0, 0, 0.3263], ["Pd", "1c", 0.5, 0.5, 0], ["Pd", "2e", 0, 0.5, 0.5], ["Pd", "2h", 0.5, 0.5, 0.3348], ["Pd", "4i", 0, 0.5, 0.1688], ["Cu", "1a", 0, 0, 0]], "relaxed_in": "r²SCAN", "starting_structure": "a calculated one from the Alexandria database"}, "ground_state": {"method": "r²SCAN", "program": "dft", "energy_above_hull_meV_per_atom": 6, "magnetic_order": "antiferromagnetic"}, "notes_on_the_results": {"notes": ["In the calculated order, spins are opposed in all of the V–V pairs at 3.85 Å and in all at 4.05 Å. The real crystal's pattern can be another.", "Spin–orbit coupling is added to the collinear state by second variation. In r²SCAN the spin moments within atomic spheres are V ±1.61 μB.", "The easy axis is c. Spins at right angles to it, along a, cost 0.0091 meV per magnetic atom more, so K = 0.0169 MJ/m³, to within about 0.0042 from the k-points and how they are summed.", "In meV per magnetic atom, the energy along a less that along c is made of +0.0051 from spin–orbit coupling in second variation with smearing, +0.0009 from removing the smearing and +0.0031 from the dipolar fields between the atoms (without a sample's shape). Half the change in each element's spin–orbit energy is V +0.0029, Pd +0.0179, Cu −0.0187. That splits what two elements cause together equally between them, and would add up to the first part if second order were exact.", "Orbital moments are means over a site's atoms, projected on orthogonalised (Löwdin) atomic orbitals, in second variation, and positive where parallel to the atom's spin.", "The elements' parts nearly cancel, so second variation may be far off a self-consistent result.", "The dipolar part is summed over the spin density of the run without spin–orbit coupling. It leaves out each atom's field on itself, taking an atom to be all the points that lie nearest to it. With touching spheres as the atoms, it would be +0.0033 meV per magnetic atom, in place of +0.0031.", "In its projected form, r²SCAN sees the spin density only along the direction that is being tested, so a tilt of the spins away from that direction has no exchange field.", "By the DFT code's own check, second variation's spin–orbit part may be off even in sign, through terms of higher order in the coupling or too coarse a k-mesh.", "The finest k-mesh has 1,024 points. The directions' energies are summed on it by tetrahedra, which have no smearing but converge more slowly with the k-mesh. The density, the spin and orbital moments and the elements' shares have a Gaussian smearing of 0.1 eV. The PAW data and the cutoff, of 495 eV, are the defaults of the DFT code."]}, "run_times": {"this_property": ["r²SCAN single point (24 atoms, 128 k-points, spin-polarised): 43 s on 8 vCPUs (Intel Xeon).", "NumPy and SciPy, dipolar sum over the spin density: 10 s on 8 vCPUs (Intel Xeon).", "r²SCAN single point with force-theorem magnetic anisotropy, continued from the converged state, 2 runs (24 atoms, 128 k-points, spin-polarised): 2.4 min and 7.0 min (1,024-point k-mesh for the non-self-consistent bands) on 8 vCPUs (Intel Xeon).", "Together these used 82 vCPU-minutes."]}}